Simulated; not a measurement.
{"formula": "Cu2MgSnS4", "space_group": "I-42m", "property": "phonon spectrum", "method": {"name": "harmonic phonons by finite displacements in r²SCAN", "program": "The DFT code for the forces and phonopy 4.13 for the interpolation, with our own scripts for the force constants and sums", "known_error": "In our tests of r²SCAN on insulators without moments, the highest optical frequency at Γ, without any longitudinal shift, was typically 1.3% from the measured one (91 crystals) and the entropy at 298 K 1.2% (62), with nine in ten within about 6 and 4%, but one soft polar mode was 30% too low."}, "notes": ["The force constants are from frozen waves at 4 distinct wavevectors, on a superlattice that is at least 11 Å across.", "The LO–TO splitting is from Born charges and ε∞ found by perturbation theory with r²SCAN.", "The optical frequencies at Γ are without the shift of the longitudinal modes.", "The sums over the modes are given whether or not the crystal survives to each temperature, and leave out anharmonicity and thermal expansion.", "An instability between the calculated wavevectors could be missed, as could a weak one to a uniform strain.", "The Debye temperature is that of a Debye spectrum with the same mean frequency, and can lie far from the usual one, which rests on the sound waves.", "The dispersion's lines are in the reciprocal axes of the conventional cell, and run from Γ up to the wave that doubles the primitive cell. A point with * is interpolated, which is least sure for the lowest branches, and can make a real mode imaginary. At ζ = 0 the longitudinal modes have their shift for that direction.", "Wavevectors q are in the reciprocal axes of the conventional cell.", "The values leave out spin–orbit coupling.", "The remaining notes are on the crystal's structure and ground state.", "r²SCAN puts Cu's and Ag's filled d levels too high, so such a compound's gap is typically 0.6 to 1.1 eV too narrow, and can close."], "values": {"has_imaginary_modes": false, "highest_frequency_cm-1": 377, "optical_frequencies_at_gamma_cm-1": [76, 76, 76, 102, 102, 113, 150, 185, 185, 235, 235, 272, 283, 284, 316, 326, 326, 330, 337, 337, 367], "highest_longitudinal_frequency_at_gamma_cm-1": 370, "frequencies_at_zone_boundary_cm-1": {"q = (1/2, 1/2, 0)": [54, 60, 60, 60, 65, 82, 86, 101, 139, 162, 175, 183, 235, 241, 275, 278, 281, 316, 328, 328, 333, 334, 344, 374], "q = (1/2, 0, 1/2)": [57, 71, 73, 76, 86, 87, 101, 114, 124, 160, 174, 176, 248, 254, 262, 270, 273, 296, 321, 334, 343, 344, 359, 364], "q = (0, 0, 1)": [58, 58, 66, 73, 73, 90, 95, 95, 111, 149, 186, 186, 240, 240, 260, 261, 292, 324, 328, 328, 336, 336, 347, 377]}, "dispersion_cm-1": {"(ζ, 0, 0)": {"ζ = 0": [0, 0, 0, 76, 76, 76, 103, 103, 113, 150, 185, 186, 235, 245, 272, 283, 284, 315, 326, 327, 330, 337, 367, 368], "ζ = 1/4*": [38, 48, 64, 76, 83, 86, 89, 102, 118, 155, 180, 181, 241, 252, 267, 275, 281, 308, 320, 332, 334, 340, 363, 370], "ζ = 1/2*": [60, 70, 71, 75, 86, 94, 94, 117, 123, 160, 174, 175, 253, 255, 257, 268, 274, 298, 320, 338, 341, 343, 357, 367], "ζ = 3/4*": [62, 67, 68, 75, 82, 89, 97, 104, 120, 150, 182, 184, 242, 245, 260, 265, 285, 301, 325, 338, 340, 345, 352, 367], "ζ = 1": [58, 58, 66, 73, 73, 90, 95, 95, 111, 149, 186, 186, 240, 240, 260, 261, 292, 324, 328, 328, 336, 336, 347, 377]}, "(ζ, ζ, 0)": {"ζ = 0": [0, 0, 0, 76, 76, 76, 103, 103, 113, 150, 185, 186, 235, 245, 272, 283, 284, 315, 326, 327, 330, 337, 367, 368], "ζ = 1/8*": [22, 32, 54, 74, 78, 84, 96, 99, 118, 153, 182, 184, 236, 250, 269, 281, 282, 312, 326, 326, 334, 337, 364, 370], "ζ = 1/4*": [39, 58, 72, 80, 84, 87, 89, 90, 127, 161, 172, 181, 239, 256, 262, 275, 282, 309, 325, 327, 336, 338, 358, 371], "ζ = 3/8*": [50, 65, 66, 70, 74, 82, 85, 97, 136, 162, 177, 178, 239, 243, 272, 275, 282, 312, 326, 328, 334, 338, 349, 373], "ζ = 1/2": [54, 60, 60, 60, 65, 82, 86, 101, 139, 162, 175, 183, 235, 241, 275, 278, 281, 316, 328, 328, 333, 334, 344, 374]}, "(0, 0, ζ)": {"ζ = 0": [0, 0, 0, 76, 76, 76, 103, 103, 114, 152, 185, 185, 235, 235, 272, 283, 284, 315, 326, 326, 337, 337, 355, 370], "ζ = 1/4*": [21, 21, 37, 75, 76, 76, 101, 101, 111, 152, 185, 185, 236, 236, 269, 283, 286, 314, 326, 326, 337, 337, 356, 370], "ζ = 1/2*": [39, 39, 70, 71, 76, 76, 99, 99, 106, 151, 186, 186, 238, 238, 265, 275, 289, 315, 327, 327, 336, 336, 355, 373], "ζ = 3/4*": [53, 53, 67, 74, 74, 89, 96, 96, 105, 150, 186, 186, 240, 240, 262, 265, 292, 321, 327, 327, 336, 336, 350, 376], "ζ = 1": [58, 58, 66, 73, 73, 90, 95, 95, 111, 149, 186, 186, 240, 240, 260, 261, 292, 324, 328, 328, 336, 336, 347, 377]}}, "density_of_states": {"bin_width_cm-1": 20, "percent_of_modes": [0, 1, 5, 13, 12, 4, 3, 3, 7, 3, 0, 2, 8, 9, 4, 3, 13, 7, 5]}, "mean_frequency_cm-1": 205, "mean_frequency_by_element_cm-1": {"Cu": 109, "Mg": 253, "Sn": 141, "S": 258}, "debye_temperature_of_the_mean_frequency_K": 394, "widest_gap_cm-1": 49, "branch_groups": [{"branches": 9, "range_cm-1": [0, 139], "kinetic_energy_percent": {"Cu": 52, "Sn": 24, "S": 19}}, {"branches": 1, "range_cm-1": [149, 163], "kinetic_energy_percent": {"Cu": 39, "S": 31, "Mg": 23}}, {"branches": 2, "range_cm-1": [172, 186], "kinetic_energy_percent": {"S": 40, "Mg": 31, "Cu": 20}}, {"branches": 12, "range_cm-1": [235, 377], "kinetic_energy_percent": {"S": 77, "Mg": 14}}], "zero_point_energy_meV_per_atom": 38.2, "vibrational_free_energy_meV_per_atom": {"50 K": 38, "100 K": 34, "200 K": 16, "298 K": -11, "600 K": -137, "1000 K": -362}, "vibrational_entropy_J_per_K_mol_atoms": {"50 K": 3.8, "100 K": 10.6, "200 K": 22.4, "298 K": 31.0, "600 K": 47.6, "1000 K": 60.1}, "isochoric_heat_capacity_J_per_K_mol_atoms": {"50 K": 6.8, "100 K": 13.4, "200 K": 20.3, "298 K": 22.6, "600 K": 24.3, "1000 K": 24.7}, "isochoric_specific_heat_at_298_K_J_per_g_K": 0.454, "mean_on_site_force_constant_N_per_m": {"Cu": 56, "Mg": 107, "Sn": 212, "S": 140}, "rms_displacement_along_one_axis_at_298_K_Å": {"Cu": 0.133, "Mg": 0.113, "Sn": 0.096, "S": 0.102}, "rms_displacement_along_one_axis_at_0_K_Å": {"Cu": 0.055, "Mg": 0.06, "Sn": 0.039, "S": 0.052}, "rms_displacement_by_axis_at_298_K_Å": {"Cu": {"c": 0.137, "perpendicular to c": 0.131}, "Mg": {"c": 0.119, "perpendicular to c": 0.109}, "Sn": {"c": 0.094, "perpendicular to c": 0.097}, "S": {"c": 0.1, "perpendicular to c": 0.103}}}, "structure": {"cell": {"a": 5.523, "c": 10.813}, "sites": [["Cu", "4d", 0, 0.5, 0.25], ["Mg", "2a", 0, 0, 0], ["Sn", "2b", 0, 0, 0.5], ["S", "8i", 0.2484, 0.2484, 0.3641]], "relaxed_in": "r²SCAN", "starting_structure": "a calculated one, made by putting other elements into a structure from the Materials Project or the Crystallography Open Database and relaxing it with the learned potential PET-OMat"}, "ground_state": {"method": "r²SCAN", "program": "dft", "energy_above_hull_meV_per_atom": 19, "magnetic_order": "none"}, "notes_on_the_results": {"notes": ["The zone's boundary is listed only where a wave doubles the cell. The softest mode there has 77% of its kinetic energy on Cu and 23% on S, and moves the atoms mostly perpendicular to c. Cu moves furthest."]}, "run_times": {"this_property": ["r²SCAN single point (8 atoms, 8×8×8 k-mesh): 18 s on 4 vCPUs (AMD EPYC).", "r²SCAN single point, 34 runs: from 16 s (8 atoms, 8×8×8 k-mesh) to 55 s (16 atoms, 256 k-points) on 16 vCPUs (AMD EPYC), summing to 19 min.", "r²SCAN DFPT permittivity and Born charges with their ground state (8 atoms, 245 k-points, 980-point k-mesh for the density and further k-points of its own for the field's response): 71 s on 16 vCPUs (AMD EPYC).", "phonopy, phonon spectrum and thermal properties from given force constants (8 atoms): 2 s on 4 vCPUs (Intel Xeon).", "phonopy, phonon density of states from given force constants (8 atoms): 2 s on 4 vCPUs (Intel Xeon).", "phonopy, phonon dispersion from given force constants (8 atoms): 1 s on 4 vCPUs (Intel Xeon).", "Together these used 5.4 vCPU-hours."]}}